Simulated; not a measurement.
{"formula": "InSbS2", "space_group": "R-3m", "property": "lattice thermal conductivity", "of": {"temperature_K": 300}, "method": {"name": "harmonic phonons by finite displacements in r²SCAN+rVV10", "program": "Our DFT code for the forces and phonopy 4.13 for the interpolation, with our own scripts for the force constants and sums", "known_error": "In our tests of r²SCAN, 11 of 136 crystals with a measured structure had an imaginary mode, and in 7 crystals whose lowest mode was at 20i to 73i cm⁻¹, VASP's lay within 9 cm⁻¹ of it."}, "notes": ["The electrons are smeared by 0.15 eV, which weakens any anomaly that comes from the Fermi surface.", "In a metal an imaginary mode can depend on the functional: in our test on a compound without moments, one of about 70i cm⁻¹ in r²SCAN was a real 75 in PBEsol.", "The k-points can move a metal's low modes far: in our tests a denser mesh raised one by half in one metal, and made a large imaginary one real in another.", "Wavevectors q are in the reciprocal axes of the conventional cell.", "The values leave out spin–orbit coupling."], "caution": "Some of these results are doubtful; see the notes after them.", "structure": {"cell": {"a": 3.701, "c": 24.877}, "sites": [["In", "3a", 0, 0, 0], ["Sb", "3b", 0, 0, 0.5], ["S", "6c", 0, 0, 0.3926]], "relaxed_in": "r²SCAN+rVV10", "starting_structure": "a calculated one from the Alexandria database"}, "values": {"conductivity_W_per_m_K": null}, "ground_state": {"method": "r²SCAN+rVV10", "program": "our DFT code", "energy_above_hull_meV_per_atom": 107, "magnetic_order": "none"}, "notes_on_the_results": {"notes": ["No conductivity was calculated, since the Boltzmann equation needs every phonon to be real.", "The imaginary modes weren't calculated again with more k-points, although too few can make one where the bands are steep.", "There are imaginary modes at 2 of the 4 wavevectors that were calculated. The lowest calculated mode is 69i cm⁻¹ at q = (0, 1/2, 1). It has 97% of its kinetic energy on Sb, and moves the atoms mostly perpendicular to c. Sb moves furthest. So the crystal, as calculated, would distort at 0 K, unless zero-point motion prevents it. Heat can make such a structure stable, which harmonic phonons can't show."]}, "run_times": {"this_property": ["Our DFT code, r²SCAN+rVV10 single point (4 atoms, 1,936 k-points): 22 s on 4 vCPUs (AMD EPYC).", "Our DFT code, r²SCAN+rVV10 single point, 18 runs: from 21 s (4 atoms, 1,936 k-points) to 48 s (8 atoms, 968 k-points) on 16 vCPUs (AMD EPYC), summing to 9.8 min.", "phonopy, phonon spectrum and thermal properties from given force constants (4 atoms): 2 s on 4 vCPUs (AMD EPYC).", "phonopy, phonon density of states from given force constants (4 atoms): 1 s on 4 vCPUs (AMD EPYC).", "Together these used 2.6 vCPU-hours."]}}